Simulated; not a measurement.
{"formula": "LiNp2F8", "space_group": "C2/m", "property": "Bader charges", "method": {"name": "r²SCAN+U (U = 1 eV on Np), with Bader's analysis of the density", "program": "our DFT code", "known_error": "In our tests on over 100 crystals, our DFT code's and VASP's mean charges of an element differed by 0.01 e in the median, and by about 0.3 e at most, in perchlorates, where our DFT code's match a calculation with all the electrons."}, "notes": ["A Bader charge is not an oxidation state: in a salt it's usually smaller, and in an alloy it also counts how the atoms share the space.", "Our own script averages the atoms' charges, and gives any maximum of the density on a bond between two like atoms of a non-metal or metalloid to those atoms.", "The values leave out spin–orbit coupling.", "The remaining notes are on the crystal's structure and ground state.", "The ground state's moments on neptunium are the spins alone, without the orbital moments that spin–orbit coupling brings. The real moments on neptunium, and their order, may be quite different, or they may vanish.", "r²SCAN+U can choose the wrong magnetic order, or give one to a crystal that really has none."], "caution": "The crystal's structure or ground state is in some doubt; see the notes after the results.", "values": {"mean_charges_e": {"Li": 0.93, "Np": 2.66, "F": -0.78}, "mean_basin_volumes_Å3": {"Li": 3.6, "Np": 16.5, "F": 15.1}}, "structure": {"cell": {"a": 7.181, "b": 10.71, "c": 4.429, "beta": 103.84}, "sites": [["Li", "2a", 0, 0, 0], ["Np", "4g", 0, 0.3226, 0], ["F", "4h", 0, 0.2628, 0.5], ["F", "4i", 0.392, 0, 0.7196], ["F", "8j", 0.187, 0.1376, 0.06]], "relaxed_in": "r²SCAN+U (U = 1 eV on Np)", "starting_structure": "a calculated one from the Alexandria database"}, "ground_state": {"method": "r²SCAN+U", "program": "our DFT code", "energy_above_hull_meV_per_atom": 73, "magnetic_order": "antiferromagnetic", "kind_of_order_is_decided_in_this_method": false}, "notes_on_the_results": {"notes": ["The basins leave out 5% of the cell, where the density is under 0.001 electrons per bohr³.", "The remaining notes are on the crystal's structure and ground state.", "The magnetic order is undecided, since the lowest states are too close to rank with confidence.", "An order of the f orbitals shifts atoms by up to 0.02 Å, which is averaged out in the structure that is given.", "The ground state's band edges weren't searched for again with spin–orbit coupling, so its gap with that may be too wide."]}, "run_times": {"this_property": ["Our DFT code, r²SCAN+U single point with Bader charges (44 atoms, 168 k-points, spin-polarised): 8.2 min on 32 vCPUs (Intel Xeon)."]}}